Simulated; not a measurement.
{"formula": "La2Rh3ZnAs4", "space_group": "P-4m2", "property": "relaxed structure and formation energy", "method": {"name": "r²SCAN", "program": "dft", "known_error": "On compounds other than oxides and halides in our tests, it missed measured formation enthalpies by 0.06 eV per atom and volumes by 1.6% on average. Its competing phases and elements may have used any of our builds. Put on one zero, their energies agreed within 0.13 meV per atom in nine of ten, but about one magnetic run in fifty ended in another state."}, "notes": ["A learned potential took the relaxation's first steps, and DFT finished it. No distortion of lower symmetry was looked for, except any that an order of spins or orbitals brings, so the crystal may be unstable against one.", "The hull is built from a list of measured and predicted phases of these elements, in the same method. Most of those were relaxed by a learned potential and then loosely by DFT, which in a few left the potential's cell as it was.", "In our tests the cohesive energies of 22 transition metals missed by 0.4 eV per atom on average, and a compound carries its elements' errors in proportion.", "The states at the Fermi level are averaged over about 0.1 eV.", "A label such as Rh1 counts that element's sites, in the structure's order.", "Our list of phases has no other structure of this formula, so none was compared."], "structure": {"cell": {"a": 4.344, "c": 10.041}, "sites": [["La", "2g", 0, 0.5, 0.2578], ["Rh", "1a", 0, 0, 0], ["Rh", "2g", 0, 0.5, 0.6147], ["Zn", "1b", 0.5, 0.5, 0], ["As", "1c", 0.5, 0.5, 0.5], ["As", "1d", 0, 0, 0.5], ["As", "2g", 0, 0.5, 0.8609]], "relaxed_in": "r²SCAN", "before_relaxation": {"source": "a calculated one from the Alexandria database", "space_group": "P-4m2", "cell": {"a": 4.355, "c": 10.159}, "sites": [["La", "2g", 0, 0.5, 0.2577], ["Rh", "1a", 0, 0, 0], ["Rh", "2g", 0, 0.5, 0.6178], ["Zn", "1b", 0.5, 0.5, 0], ["As", "1c", 0.5, 0.5, 0.5], ["As", "1d", 0, 0, 0.5], ["As", "2g", 0, 0.5, 0.861]]}}, "values": {"formation_energy_eV_per_atom": -0.985, "energy_above_hull_meV_per_atom": 73, "cohesive_energy_eV_per_atom": 4.7, "band_gap_eV": 0.0, "states_at_fermi_level_per_eV_per_atom": 0.38, "unenhanced_sommerfeld_coefficient_mJ_per_K2_per_mol_of_atoms": 0.89, "density_g_per_cm3": 8.34, "volume_Å3_per_atom": 18.95, "magnetic_order": "none", "dimensions_of_bonding": 3, "is_polar": false, "nearest_neighbours_Å": {"Rh–As": 2.46, "Zn–As": 2.58, "La–As": 3.26}, "neighbours": {"La": "8 As (4 at 3.26 and 4 at 3.30 Å), 7 Rh (4 at 3.33, 2 at 3.38 and 1 at 3.58 Å) and 2 Zn at 3.38 Å [1 more As at 3.99 Å]", "Rh1": "4 As at 2.58 Å, 4 Zn at 3.07 Å and 4 La at 3.38 Å [RhAs₄ tetrahedron, angles 107 to 115°]", "Rh2": "5 As (4 at 2.46 and 1 at 2.47 Å) and 5 La (4 at 3.33 and 1 at 3.58 Å) [distorted RhAs₅ square pyramid]", "Zn": "4 As at 2.58 Å, 4 Rh at 3.07 Å and 4 La at 3.38 Å [ZnAs₄ tetrahedron, angles 107 to 115°]", "As1 and As2": "4 Rh at 2.46 Å and 4 La at 3.26 Å", "As3": "3 Rh (1 at 2.47 and 2 at 2.58 Å), 2 Zn at 2.58 Å and 4 La at 3.30 Å"}, "shortest_distances_of_other_pairs_Å": {"Rh–Rh": 3.84}, "lowest_mixture_of_other_formulas": [{"formula": "LaRh2As2", "space_group": "P4/nmm", "share_of_atoms": 0.3, "formation_energy_eV_per_atom": -1.066, "structure_is_from": "the Materials Project"}, {"formula": "LaAs", "space_group": "Fm-3m", "share_of_atoms": 0.28, "formation_energy_eV_per_atom": -1.838, "structure_is_from": "the Materials Project"}, {"formula": "Rh6Zn5As", "space_group": "Immm", "share_of_atoms": 0.24, "formation_energy_eV_per_atom": -0.507, "structure_is_from": "Alexandria"}, {"formula": "RhAs2", "space_group": "P2_1/c", "share_of_atoms": 0.18, "formation_energy_eV_per_atom": -0.568, "structure_is_from": "the Materials Project"}], "energy_above_that_mixture_meV_per_atom": 73}, "notes_on_the_results": {"notes": ["Through its 8 As, La shares faces with 4 La and 5 Rh, edges with 4 La, 2 Rh and 2 Zn, and corners with 4 La, 8 Rh and 4 Zn. Through its 4 As, Rh1 shares edges with 4 La and 4 Zn, and corners with 8 La and 8 Rh (Rh–As–Rh 115 to 123°). Through its 5 As, Rh2 shares faces with 5 La, edges with 4 Rh, and corners with 4 La, 6 Rh (Rh–As–Rh 123 to 124°) and 2 Zn. Through its 4 As, Zn shares edges with 4 La and 4 Rh, and corners with 8 La, 4 Rh and 4 Zn (Zn–As–Zn 115°).", "The formation energy is relative to double hcp La, fcc Rh, hcp Zn and black As (not its usual form).", "No lower state came from starting with parallel or opposed spins."]}, "run_times": {"relaxation_and_ground_state": ["The learned potential PET-MAD, first guess at the structure, which DFT may not use (10 atoms): 9 s on 4 vCPUs (AMD EPYC).", "r²SCAN single point, 9 runs (10 atoms): from 11 s (192 k-points, light settings) to 25 s (486 k-points) on 4 vCPUs (AMD EPYC), summing to 2.4 min.", "r²SCAN single point, 3 runs (20 atoms, spin-polarised, light settings): from 17 s (100 k-points) to 29 s (128 k-points) on 16 vCPUs (AMD EPYC), summing to 69 s.", "r²SCAN relaxation (10 atoms, 196 k-points, 6 steps): 29 s on 4 vCPUs (AMD EPYC).", "r²SCAN single point with band energies (10 atoms, 256 k-points, bands at 126 k-points): 17 s on 16 vCPUs (AMD EPYC).", "Together these used 35 vCPU-minutes."]}}